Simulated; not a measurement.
{"formula": "MnIn(BO3)2", "space_group": "P-1", "property": "magnetic ordering temperature, exchange couplings and magnons", "method": {"name": "r²SCAN+U (U = 1.7 eV on Mn) fit to collinear orders' energies, with a classical Monte Carlo", "program": "The DFT code and UppASD 6.0.2", "known_error": "On oxides and fluorides with a U it was mostly too low, and came within a quarter of the measured ordering temperature for 7 of 9 in our first test but only 1 of 11 in a second, where it gave 0.1 to 2 times the measured one, and it was far too high for a ferromagnetic iodide."}, "notes": ["The couplings are from the energies of collinear orders, with the relaxed crystal held. 38 runs were made, in cells of up to 40 atoms. The k-meshes have 24 to 60 points.", "The magnons are from linear spin-wave theory without anisotropy.", "The Curie–Weiss temperature is much rougher than an ordering temperature, and can have the wrong sign where couplings compete.", "A coupling's neighbours are the number of such pairs that an atom of its first site has, on average.", "With the same couplings, quantum spins S would have mean-field and Curie–Weiss temperatures (S + 1)/S times as large as these classical ones.", "With a U the couplings and magnons may still be too strong. Classical spins order too low, which can hide that in the temperature.", "The remaining notes are on the crystal's structure and ground state.", "In our tests on oxides, the gap in r²SCAN with a U missed measured ones by 0.5 eV on average, and was about as often too wide as too narrow.", "r²SCAN+U can choose the wrong magnetic order, or give one to a crystal that really has none."], "structure": {"cell": {"a": 4.661, "b": 4.73, "c": 5.626, "alpha": 89.87, "beta": 66.55, "gamma": 62.04}, "sites": [["Mn", "1a", 0, 0, 0], ["In", "1g", 0, 0.5, 0.5], ["B", "2i", 0.4956, 0.7575, 0.2366], ["O", "2i", 0.2042, 0.0363, 0.2335], ["O", "2i", 0.2166, 0.2231, 0.7641], ["O", "2i", 0.4985, 0.4699, 0.2517]], "relaxed_in": "r²SCAN+U (U = 1.7 eV on Mn)", "starting_structure": "a calculated one from the Alexandria database"}, "values": {"neel_temperature_K": 17, "mean_field_temperature_K": 29, "curie_weiss_temperature_K": 5.2, "model_keeps_the_order": true, "magnon_bandwidth_meV": 5.8, "fastest_magnon_speed_km_per_s": 1.5, "slowest_magnon_speed_km_per_s": 0.39, "mean_spins_with_what_they_induce_μB": {"Mn": 4.0}, "chief_couplings": [{"pair": "Mn–Mn", "distance_Å": 4.66, "neighbours": 2, "spins": "parallel", "J_meV": 2.1}, {"pair": "Mn–Mn", "distance_Å": 4.73, "neighbours": 2, "spins": "opposed", "J_meV": 0.21}, {"pair": "Mn–Mn", "distance_Å": 4.84, "neighbours": 2, "spins": "opposed", "J_meV": -1.64}, {"pair": "Mn–Mn", "distance_Å": 5.63, "neighbours": 2, "spins": "parallel", "J_meV": 0.04}, {"pair": "Mn–Mn", "distance_Å": 5.7, "neighbours": 2, "spins": "parallel", "J_meV": 0.06}, {"pair": "Mn–Mn", "distance_Å": 5.86, "neighbours": 2, "spins": "opposed", "J_meV": -0.1}, {"pair": "Mn–Mn", "distance_Å": 7.34, "neighbours": 2, "spins": "opposed", "J_meV": 0.02}, {"pair": "Mn–Mn", "distance_Å": 7.61, "neighbours": 2, "spins": "opposed", "J_meV": 0.02}, {"pair": "Mn–Mn", "distance_Å": 8.05, "neighbours": 2, "spins": "opposed", "J_meV": -0.04}, {"pair": "Mn–Mn", "distance_Å": 8.24, "neighbours": 2, "spins": "opposed", "J_meV": 0.02}]}, "ground_state": {"method": "r²SCAN+U", "program": "dft", "energy_above_hull_meV_per_atom": 10, "magnetic_order": "antiferromagnetic"}, "notes_on_the_results": {"notes": ["They are fitted to E = −Σ J e·e over pairs of unit vectors, so a positive J favours parallel spins. There are 16 couplings, out to 8.8 Å, which take in those of longer bonds. Of the couplings, 6 are too small to tell from none, and taken as none. The fit misses the energies by 0.02 meV per spin, where those energies span 7.9 meV per spin.", "All of one atom's couplings add up to: Mn +7.45 meV. In such a sum each counts as positive where it favours this order. In the model, parallel spins lie 3.0 meV per spin above this order, with the structure held.", "In the model this order is stable against every small turn, so no spiral, canting or other order lies lower."]}, "run_times": {"this_property": ["r²SCAN+U single point, 38 runs (spin-polarised): from 6 s (20 atoms, 48 k-points) to 23 s (40 atoms, 24 k-points) on 16 vCPUs (AMD EPYC), summing to 8.5 min.", "UppASD, classical Heisenberg Monte Carlo temperature scan with the model's ground state and spin waves (2 spins and 20 couplings per cell, supercells of some thousands of spins): 22 s on 16 vCPUs (AMD EPYC).", "Together these used 2.4 vCPU-hours."]}}